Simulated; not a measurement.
{"formula": "EuAlF5", "space_group": "Immm", "property": "Mössbauer parameters", "of": {"nucleus": "151Eu"}, "method": {"name": "r²SCAN", "program": "dft", "known_error": "In our tests its isomer shifts missed 26 measured ones by 1.3 mm/s on average, of a range of 14."}, "notes": ["The parameters are for atoms at rest. Velocities are for the γ ray of 21.54 keV. The coupling is eQVzz, for the ground level's tabulated quadrupole moment Q of +903 mb (Stone, IAEA, INDC(NDS)-0833, 2021).", "The isomer shift is against EuF₃, from the density at the nucleus by a straight line that is fitted to the measured shifts of 26 sites. It spreads the shifts of Eu(II) about half as widely again as they are measured. For Eu(III) it has held only in oxides and a fluoride. Beside Cl and Br, r²SCAN left that ion partly divalent, and its shift 4 mm/s too low. We haven't compared this nucleus's calculated couplings with measured ones.", "Spin–orbit coupling is left out, which can move the gradients at and beside Eu. In our tests it moved some heavy elements' by next to nothing, and Bi's in Bi₂Se₃ by over half.", "The gradients are those of the magnetic state, whose order, uneven filling of the orbitals or slight distortion can give a site a gradient or an asymmetry that the structure's symmetry forbids.", "The remaining notes are on the crystal's structure and ground state.", "r²SCAN can make the volume of a compound of divalent Eu 5% too small.", "Going by its formulas, the lowest mixture of competing phases holds more trivalent Eu than the crystal does. r²SCAN binds that ion too weakly, and so puts the crystal too low against that mixture, by up to about 30 meV per atom.", "r²SCAN puts europium's filled 4f states too high, so the real gap may be much wider than r²SCAN's.", "r²SCAN can choose the wrong magnetic order, or give one to a crystal that really has none."], "caution": "The crystal's structure or ground state is in some doubt; see the notes after the results.", "structure": {"cell": {"a": 3.781, "b": 6.716, "c": 8.27}, "sites": [["Eu", "2a", 0, 0, 0], ["Al", "2c", 0.5, 0.5, 0], ["F", "2d", 0.5, 0, 0.5], ["F", "4h", 0, 0.2702, 0.5], ["F", "4i", 0, 0, 0.2872]], "relaxed_in": "r²SCAN", "starting_structure": "a calculated one, made by putting other elements into a structure from the Materials Project or the Crystallography Open Database and relaxing it with the learned potential PET-OMat"}, "values": {"sites": {"Eu": {"isomer_shift_mm_per_s": -15.5, "quadrupole_coupling_mm_per_s": 13.5, "Vzz_1e21_V_per_m2": 10.7, "asymmetry": 0.77, "Vzz_axis": "along b"}}}, "ground_state": {"method": "r²SCAN", "program": "dft", "energy_above_hull_meV_per_atom": 57, "magnetic_order": "ferromagnetic", "kind_of_order_is_decided_in_this_method": false}, "notes_on_the_results": {"notes": ["No hyperfine field is given, since in our tests at Eu and Gd its contact part was 3 to 8 times the whole measured field.", "The remaining notes are on the crystal's structure and ground state.", "The crystal lies 57 meV per atom above another structure of this formula, one built by analogy with a form of BaAlF₅, in space group P2_12_12_1.", "The magnetic order is undecided, since the lowest states are too close to rank with confidence.", "The gap depends on the order: in r²SCAN and on the same k-points, another state, with opposed spins and no net moment, has a gap that is 0.14 eV wider."]}, "run_times": {"this_property": ["r²SCAN single point with electric field gradients (7 atoms, 360 k-points, spin-polarised): 34 s on 4 vCPUs (Intel Xeon)."]}}